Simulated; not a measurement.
{"formula": "BaTe4Cl6", "space_group": "P-1", "property": "electric field gradients and quadrupole couplings", "method": {"name": "r²SCAN+rVV10", "program": "dft", "known_error": "In our tests on 74 crystals, 83 quadrupole couplings of various elements lay typically 10% from the measured ones, and within 25% four times in five, though small ones can be far off."}, "notes": ["The gradients are for atoms at rest. Vzz is the tensor's principal value of largest size. A coupling is the size of eQVzz/h, for the isotope's tabulated quadrupole moment Q (Stone, IAEA, INDC(NDS)-0833, 2021). A site's number counts its element's sites in the structure's order.", "Spin–orbit coupling is left out, which can move the gradients at and beside Te. In our tests it moved some heavy elements' by next to nothing, and Bi's in Bi₂Se₃ by over half.", "The remaining notes are on the crystal's structure and ground state.", "The gap of a halide in r²SCAN+rVV10 is typically 25 to 35% too narrow, by our tests."], "caution": "Some of these results are doubtful; see the notes after them.", "values": {"sites": {"Ba": {"Vzz_1e21_V_per_m2": -12.7, "asymmetry": 0.87, "isotope": "137Ba", "quadrupole_coupling_size_MHz": 72.7, "highest_NQR_line_MHz": 40.7}, "Te1": {"Vzz_1e21_V_per_m2": 58.7, "asymmetry": 0.75}, "Te2": {"Vzz_1e21_V_per_m2": -93.1, "asymmetry": 0.48}, "Cl1": {"Vzz_1e21_V_per_m2": 8.46, "asymmetry": 0.72, "Vzz_axis": "towards a neighbouring Te", "isotope": "35Cl", "quadrupole_coupling_size_MHz": 16.7, "highest_NQR_line_MHz": 9.05}, "Cl2": {"Vzz_1e21_V_per_m2": 7.89, "asymmetry": 0.37, "Vzz_axis": "towards a neighbouring Te", "isotope": "35Cl", "quadrupole_coupling_size_MHz": 15.6, "highest_NQR_line_MHz": 7.97}, "Cl3": {"Vzz_1e21_V_per_m2": 20.6, "asymmetry": 0.24, "Vzz_axis": "towards a neighbouring Te", "isotope": "35Cl", "quadrupole_coupling_size_MHz": 40.7, "highest_NQR_line_MHz": 20.6}}}, "structure": {"cell": {"a": 6.188, "b": 7.924, "c": 8.524, "alpha": 67.62, "beta": 71.32, "gamma": 79.96}, "sites": [["Ba", "1a", 0, 0, 0], ["Te", "2i", 0.2354, 0.6709, 0.4885], ["Te", "2i", 0.4262, 0.3927, 0.3487], ["Cl", "2i", 0.0187, 0.5785, 0.1994], ["Cl", "2i", 0.1747, 0.9356, 0.6589], ["Cl", "2i", 0.4173, 0.911, 0.2029]], "relaxed_in": "r²SCAN+rVV10", "starting_structure": "a calculated one from the Alexandria database"}, "ground_state": {"method": "r²SCAN+rVV10", "program": "dft", "energy_above_hull_meV_per_atom": 113, "magnetic_order": "none"}, "notes_on_the_results": {"notes": ["By Löwdin's projections, Cl1's p orbital along the axis of Vzz holds 1.72 electrons, and the two across it 1.88 each on average; Cl2's p orbital along the axis of Vzz holds 1.75 electrons, and the two across it 1.90 each on average; Cl3's p orbital along the axis of Vzz holds 1.54 electrons, and the two across it 1.92 each on average. These counts move charge from anions to cations, so they compare only between sites with like neighbours, and to about 0.03 electron. In our tests such counts followed large changes of a gradient, but not always those of about 10%.", "Where the asymmetry is near 1, Vzz's sign and axis say little.", "The remaining notes are on the crystal's structure and ground state.", "The crystal's relaxation moved far from the starting structure."]}, "run_times": {"this_property": ["r²SCAN+rVV10 single point with electric field gradients (11 atoms, 112 k-points): 15 s on 16 vCPUs (Intel Xeon).", "r²SCAN+rVV10 single point (11 atoms, 112 k-points): 24 s on 16 vCPUs (Intel Xeon).", "Together these used 10 vCPU-minutes."]}}